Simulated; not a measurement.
{"film": "amorphous InGaZnO₄ (cooled at 270 K/ps)", "defect": "one added O", "series": "Added O atoms in amorphous InGaZnO₄ (cooled at 270 K/ps), from site to site", "method": "Plane-wave PAW DFT in our DFT code, at the one k-point (¼, ¼, ¼) and at the film's own fixed lattice. r²SCAN found the structures, with the middle of a smooth cutoff at 330 eV in the searches and then at 540 eV. HSE06, DD-PBE0 and HISS are single points at those structures, at 510 eV. DD-PBE0 has 1/ε∞ = 0.279 of exact exchange, by the film's calculated ε∞, and HISS is a double range-separated hybrid. An even number of electrons was relaxed without spin, and then tested for a lower magnetic state in r²SCAN, but in the hybrids only at a peroxide's saddles with a narrow gap. \"HSE06, relaxed\" is no single point, but has each structure converged again in HSE06. At each charge DFT relaxed starting structures about the site. Where a first round of those gave a form of the wanted sort, with an even number of electrons, a learned potential proposed more. The lowest form of that sort was taken, which needn't be the lowest in the cell. Where hops were searched, it then settled, step by step, into any lower minimum that it reaches with its charge kept, either over less than 0.2 eV or, if that minimum is no hop away, by a way no higher than its lowest hop. The film wasn't annealed about it. At −2 the added O is an oxide ion like the rest, and is taken to be the one that is left over when all O are matched to the perfect film's sites by the least movement. At 0 two O are bonded, as a peroxide. The first starts lay within about 3.5 Å of the chosen O, and were followed wherever they relaxed to. The charge −1, which has one hole within 4.2 Å of the added O, was searched from their forms. A single hole counts as trapped if two atoms have at least 0.45 of its spin in r²SCAN, by Hirshfeld's moments. r²SCAN tends to spread a hole, and to distort the film too little about it. It may find none where a hybrid would, and the hybrids' single points may bind one too weakly. That, or a missed form, would make the correlation energy U too low. So a hole was also relaxed in HSE06 directly, with the metals pushed back from one O near the defect, and the spin set there. It began from r²SCAN's lowest minimum, or from the form with no hole, and r²SCAN's starts may include its result. In \"HSE06, relaxed\", levels and comparisons between sites take the lower of the two forms, unless that hole went over 4.2 Å away. Where it's over 0.1 eV the lower, those comparisons leave out the other methods' values that involve this charge, as a film's means always do. They leave out those values in every method where HSE06's hole didn't stay at the defect, and r²SCAN's lies over 0.2 eV above one that spread or went elsewhere. A formation energy has the Fermi level at the same method's conduction edge, counts O from ½O₂ at rest, and has Kumagai and Oba's correction for a charge's images. A level (q/q′) is the Fermi level at which those charges' lowest forms tie. Unless they say otherwise, levels are counted from the same method's conduction edge in the perfect cell, with its atoms at rest, so a positive one is in the band. The valence edge is that cell's highest filled level, and a level under it means that the holes would rather be in the band. Two charges' forms may lie at different places, and what is calculated from both then includes the energy of that move. The edges are from a 2×2×2 mesh through Γ. Electrons that spread over more than a quarter of the atoms are the band's, and give no value. Atoms' charges and spins, lengths and harmonic wavenumbers are r²SCAN's, the last with all but the defect's own atoms held. A free energy adds the ideal gases, those atoms' modes and an O₂'s spin states, less the chosen O's three modes for each O of the film that those atoms include or replace, and no other change in the film's vibrations or edges. To see whether the glass itself had relaxed, each of r²SCAN's forms was undone and relaxed, which can miss a gain. A form one hop away wasn't, and may include one. It's the end of a hop that was recorded, and others may end lower. In, Ga and Zn count as bonded to O, F or N within 2.65, 2.35 and 2.5 Å, and to Cl within 0.35 more. Two anions are bonded within 2.1 Å, or 2.3 with Cl. A metal's count of O leaves out an added O₂. Its bond to O is broken or made if it passes that length by 0.15 Å on both sides. Coordinates are in Å from the middle of the defect's anions, or from the O that has most of a lone hole, as are a form's distances to the chosen site and to other forms. The film's change leaves out any atom that is added or taken out, with its bonds.", "film's_making": "The film is modelled by 8 cubic, periodic and stoichiometric cells of 168 atoms, with no surface and no hydrogen of their own. A learned potential cooled each from a melt, at 270 K/ps from 1,900 to 700 K, at no pressure. r²SCAN relaxed the cells to zero pressure, though a cube keeps a shear stress of about 1 GPa, and aged them: it put a vacancy (neutral, and +2) or a proton at each O, or a hydride beside each metal atom, relaxed, undid that and relaxed again, and kept any form that was over 0.04 eV lower with no O–O or metal–metal bond. A wider search can still find lower ones. A sputtered or ALD film isn't made so, and its structure may differ.", "known_errors": "At 30 sites of ten such defects in three compositions, r²SCAN's search was repeated with up to twice the starts and other random shakes. Of their 55 forms, 51 kept their energy within 0.05 eV. The other four differed by 0.3 to 0.5 eV (20 to 35% of r²SCAN's mean gap), two each way, so a search can miss a lower form. In cells four times as large, relaxed again in r²SCAN at the lower cutoff and with no new search, 55 formation energies moved by 0.13 eV, and 39 levels by 0.12 (root mean squares; both about 9% of that gap). Those of charged added O, of two holes and of two trapped electrons moved by up to 0.5. At the same structures, 16 r²SCAN levels differed in VASP by 0.04 eV, and 47 formation energies by 0.08 (root mean squares; 3 and 6% of that gap). From each method's conduction edge, 27 two-electron levels of added O, and of N, F or Cl in an O's place, lay on average 0.60 eV higher in r²SCAN than in the RPA with G₀W₀'s edge, and 0.42 higher in HSE06 (20 and 14% of G₀W₀'s gap). DD-PBE0's and HISS's differed from the RPA's by 2 and 4% of it (root mean squares).", "lab_check": "No energy or level of this defect in an amorphous film was compared with a measurement, so those and their trends with composition are unchecked. We found no sound measured energy of a peroxide of In, Ga or Zn. In crystals, the enthalpies of making Li₂O₂, SrO₂ and BaO₂ from their metals' oxides and O₂ were compared with measured ones, at 298 K and with r²SCAN's harmonic modes. HSE06's were too high by 0.29 eV for each added O (a root mean square; 49% of their size), which misses our bar of 0.2 eV, DD-PBE0's by 49%, HISS's by 41% and r²SCAN's by 27%. HSE06's changes between metals were off by 17% of the measured changes, within our bar of 50%. HSE06's gap of amorphous InGaZnO₄ is 21% under measured ones, and DD-PBE0's and HISS's are 8 to 9% over.", "cell": {"atoms": "In24 Ga24 Zn24 O96", "side_Å": 13.05, "film's_density_g/cm³": 5.75}, "site": "cell 2, site 146, an O that was chosen at random, apart from its cell's others", "cell's_gap_eV": {"r²SCAN": 1.41, "HSE06": 2.52, "DD-PBE0": 3.5, "HISS": 3.42, "HSE06, relaxed": 2.54}, "calculated_static_permittivity_in_the_correction": 12.3, "charges": [{"charge": "0", "starting_structures": "45", "it_is": "a peroxide ion", "bonds": ["O–O at 1.503 Å"], "its_anions": [{"atom": "O", "its_metals_(and_how_many_O_each_has)": "Ga at 2.05 Å (5 O)", "Bader_charge_e": -0.66}, {"atom": "O", "its_metals_(and_how_many_O_each_has)": "Zn at 1.98 Å (4 O), In at 2.28 Å (6 O), In at 2.29 Å (6 O)", "Bader_charge_e": -0.77}], "from_the_chosen_site_Å": 2.55, "film's_change": {"furthest_move": "O by 0.44 Å"}, "its_own_atoms'_wavenumbers_cm⁻¹": [793, 483, 437, 344, 262, 193], "to_add_for_a_free_energy_eV": {"against": "0.2 bar of O₂"}}, {"charge": "−1", "starting_structures": "18, of which 14 trapped their charge on other atoms and 2 spread the hole over many atoms", "its_anions": [{"atom": "O", "its_metals_(and_how_many_O_each_has)": "Zn at 2.01 Å (4 O), In at 2.12 Å (6 O), In at 2.31 Å (6 O)", "Bader_charge_e": -0.92, "spin": 0.6}], "atoms_with_at_least_0.1_of_the_hole's_spin": [{"atom": "O", "its_metals_(and_how_many_O_each_has)": "Zn at 2.01 Å (4 O), In at 2.12 Å (6 O), In at 2.31 Å (6 O)", "Bader_charge_e": -0.92, "spin": 0.6, "is_the_defect's_own_atom": true}, {"atom": "O", "Bader_charge_e": -1.18, "spin": 0.21, "from_the_first_Å": 2.46, "is_the_defect's_own_atom": false}], "from_the_chosen_site_Å": 5.8, "film's_change": {"furthest_move": "O by 1.60 Å", "move_over_0.5_Å": "1 O and 2 Zn", "bonds_broken": "1 In–O and 1 Zn–O", "bonds_made": "3 Zn–O"}, "of_which_the_images'_correction_in_r²SCAN_eV": 0.1, "the_hole_as_it_relaxed_in_HSE06_directly,_with_that_method's_lengths_and_spins": {"its_anions": [{"atom": "O", "its_metals_(and_how_many_O_each_has)": "Zn at 2.09 Å (5 O), In at 2.14 Å (6 O), In at 2.47 Å (6 O)", "spin": 0.78}], "atoms_with_at_least_0.1_of_the_hole's_spin": [{"atom": "O", "its_metals_(and_how_many_O_each_has)": "Zn at 2.09 Å (5 O), In at 2.14 Å (6 O), In at 2.47 Å (6 O)", "spin": 0.78, "is_the_defect's_own_atom": true}, {"atom": "O", "spin": 0.11, "from_the_first_Å": 2.47, "is_the_defect's_own_atom": false}], "from_the_chosen_site_Å": 5.73, "from_the_other_charges'_forms_Å": {"0": 6.8, "−2": 0.7}, "film's_change": {"furthest_move": "O by 1.71 Å", "move_over_0.5_Å": "2 O and 1 Zn", "bonds_broken": "2 In–O and 1 Zn–O", "bonds_made": "3 Zn–O"}}}, {"charge": "−2", "starting_structures": "48", "it_is": "an oxide ion", "its_anions": [{"atom": "O", "its_metals_(and_how_many_O_each_has)": "Ga at 2.03 Å (5 O), Zn at 2.04 Å (5 O), In at 2.12 Å (6 O), In at 2.14 Å (6 O)", "Bader_charge_e": -1.3}], "from_the_chosen_site_Å": 6.28, "film's_change": {"furthest_move": "Zn by 0.78 Å", "move_over_0.5_Å": "2 Zn, 3 O and 1 In", "bonds_broken": "1 In–O and 1 Zn–O", "bonds_made": "1 In–O and 2 Zn–O"}, "its_own_atoms'_wavenumbers_cm⁻¹": [566, 453, 396], "of_which_the_images'_correction_in_r²SCAN_eV": 0.4, "to_add_for_a_free_energy_eV": {"against": "0.2 bar of O₂"}}], "between_the_charges'_forms_in_r²SCAN_Å": {"0 and −1": 6.8, "0 and −2": 7.3, "−1 and −2": 0.7}, "levels_from_the_conduction_edge_eV": {"(0/−2)": {"r²SCAN": -1.02, "HSE06": -1.21, "DD-PBE0": -1.63, "HISS": -1.61, "HSE06, relaxed": -1.23}}, "those_levels_over_the_valence_edge_eV": {"(0/−2)": {"r²SCAN": 0.39, "HSE06": 1.32, "DD-PBE0": 1.87, "HISS": 1.81, "HSE06, relaxed": 1.31}}, "stablest_of_these_charges_at_the_conduction_edge,_before_any_hop": {"r²SCAN": "−2", "HSE06": "−2", "DD-PBE0": "−2", "HISS": "−2", "HSE06, relaxed": "−2"}, "those_methods_agree_on_it": true, "notes": ["At charge −2, this is the form into which it settled while its hops were searched, 0.07 eV under the first search's lowest in r²SCAN.", "At charge −1, the film doesn't go back once the defect is undone, but in r²SCAN stays 0.88 eV over where it began.", "At charge −1, r²SCAN's search also reached a form that is 0.42 eV lower, but isn't counted, as it traps its charge on other atoms.", "At charge −1, r²SCAN's search also reached a form that is 0.15 eV lower, but isn't counted, as it spreads its hole over many atoms."], "note_on_the_runs": "A run of rough relaxations has up to four, with the time of all and the steps of the longest.", "run_times": ["rough r²SCAN relaxations of a search, in our DFT code, 49 runs (168 to 169 atoms): 127 to 2,368 s each on 4 vCPUs (AMD EPYC, Intel Xeon).", "relaxations with a learned potential, and not DFT, 2 runs (169 atoms): 6 s each on one shared H100.", "r²SCAN relaxation and single point, in our DFT code, 10 runs (168 to 169 atoms): 167 to 578 s each on 8 vCPUs (AMD EPYC, Intel Xeon).", "single points in HSE06, DD-PBE0, HISS, with the search for lower states, in our DFT code, 5 runs (169 atoms): 48 to 121 s each on one H100.", "HSE06 relaxation and single point, in our DFT code, 7 runs (169 atoms): 23 to 68 s each on one H100.", "r²SCAN force constants by finite differences, in our DFT code, 4 runs (168 to 169 atoms): 221 to 723 s each on 8 vCPUs (AMD EPYC, Intel Xeon).", "the molecule O₂ in each method, in our DFT code (2 atoms): 69 s on one H200.", "rough r²SCAN relaxations of a search, in our DFT code (168 atoms): 31 s on 8 vCPUs (AMD EPYC).", "single points in HSE06, DD-PBE0, HISS, with the search for lower states, in our DFT code (168 atoms): 40 s on one H200.", "HSE06 relaxation and single point, in our DFT code (168 atoms): 22 s on one H200.", "single points in r²SCAN, HSE06, DD-PBE0, HISS, with the search for lower states, in our DFT code (168 atoms): 123 s on one H200.", "single points in HSE06, with the search for lower states, in our DFT code (168 atoms): 35 s on one H200."]}